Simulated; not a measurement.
{"formula": "CaRhPtSi2", "space_group": "I-4m2", "property": "optical response and colour of a metal", "method": {"name": "r²SCAN", "program": "dft", "known_error": "In our tests on 21 metals, its reflectance near 633 nm missed the measured one by 4 percentage points in the median, but by 19 to 28 in copper, TiN and AuAl₂, and in an earlier test by 38 in VN."}, "notes": ["The spectrum is that of independent particles, without local fields or spin–orbit coupling. The free electrons' damping isn't calculated, but taken as 0.1 eV. The transitions between bands are smeared by 0.1 eV, and their lifetimes, which would smooth peaks and dips, are left out.", "A reflectance is a flat surface's at normal incidence, and the colour is that of its mirror reflection in daylight. They and ε are means over polarisations. The film is free-standing and has that mean ε, and the sunlight is AM1.5G. The sphere is far smaller than the wavelength, and a value for a range is a mean over photon energy.", "The lowest plasmon is taken as the first energy at which ε₁ rises through zero with an ε₂ under 2, or under 5 if that zero is sharp. The strongest peak of energy loss can lie far higher. Over 8 eV ε₁ often grazes zero, so the plasmon can be many eV wide, and another zero could have counted. Its energy hasn't been tested against measurement."], "values": {"unscreened_plasma_energy_of_free_electrons_eV": 4.17, "least_unscreened_plasma_energy_over_polarisations_eV": 4.05, "polarisation_of_plasmon_and_onset": "none, as they are those of the mean ε", "lowest_plasmon_eV": 17.81, "interband_onset_eV": null, "reflectance_percent": {"450 nm": 39, "550 nm": 49, "633 nm": 59, "650 nm": 60}, "permittivity_at_633_nm": {"ε1": -5.7, "ε2": 15}, "interband_ε2": {"0.5 eV": 39, "0.75 eV": 42, "1 eV": 37, "1.25 eV": 23, "1.5 eV": 21, "2 eV": 14, "3 eV": 10, "5 eV": 6.0}, "plasmonic_quality_−ε1/ε2_at_633_nm": 0.38, "colour_CIELAB": {"L*": 76, "a*": 4, "b*": 12, "C*": 12}, "sunlight_absorbed_by_an_opaque_piece_percent": 43, "daylight_through_a_10_nm_film_percent": 37, "width_of_hyperbolic_range_eV": 0.0, "absorption_of_a_small_sphere_in_water_um2_per_um3": {"400 to 700 nm": 23, "700 to 1350 nm": 5.3}, "mean_interband_ε2_from_800_to_2500_nm": 32}, "structure": {"cell": {"a": 4.075, "c": 10.122}, "sites": [["Ca", "2a", 0, 0, 0], ["Rh", "2c", 0, 0.5, 0.25], ["Pt", "2d", 0, 0.5, 0.75], ["Si", "4e", 0, 0, 0.3787]], "relaxed_in": "r²SCAN", "starting_structure": "a calculated one from the Alexandria database"}, "ground_state": {"method": "r²SCAN", "program": "dft", "energy_above_hull_meV_per_atom": 28, "magnetic_order": "none"}, "notes_on_the_results": {"notes": ["The free electrons' plasma energy is 4.17 eV (4.0 across c and 4.4 along c). The mean ε₁ first rises through zero at 2.59 eV, but with an ε₂ of 9.1 that is too damped to count as a plasmon. The lowest zero that is sharp, or has little loss, is the plasmon at 17.81 eV.", "The mean ε₂ of the transitions between bands is already over 1 at 0.3 eV, the lowest energy that is looked at, so no onset is given. A clear window, in which it stays under 1 just above the plasmon, is looked for only where the plasmon lies under 5 eV.", "The absorption of a small sphere of it in water has no strong, clear peak between 0.5 and 5 eV, but rises to 64 μm² per μm³ by 5 eV. The sphere's plasmon needs ε₁ near −3.5 and a small ε₂.", "From 3.67 eV to 5.16 eV, ε₁ is negative for one polarisation and positive for another, and that is the widest of several such stretches. But to count as hyperbolic it has to be larger in size than ε₂ in both, and no such range is 0.05 eV wide. Within that stretch it comes nearest at 4.45 eV, where ε is −1.4 + 7.8i across c and 1.6 + 8.6i along c."]}, "run_times": {"this_property": ["r²SCAN single point with independent-particle optics (5 atoms, 864 k-points, 68 bands, k·p interpolation between the k-points): 42 s on 4 vCPUs (AMD EPYC)."]}}